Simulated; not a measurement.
{"formula": "PbS", "space_group": "Fm-3m", "property": "the elastic constants, and the bulk, shear and Young's moduli", "method": {"name": "small strains, starting from the crystal as relaxed in vdW-DF-cx", "program": "VASP 6.6.1", "run_in": "vdW-DF-cx", "as_run": ["VASP strained the relaxed crystal, in vdW-DF-cx."], "in_general": "The cell is strained slightly along each independent direction, its atoms are relaxed, and the elastic constants are read from the stresses, in the ground state's own method and magnetic order. The moduli are Hill's means for a dense polycrystal at 0 K. They say how a perfect crystal gives at first, and nothing of when it yields or breaks. Our DFT code, VASP or ABINIT gives the forces and stresses, and our own scripts fit the constants to them. Outside our DFT code they also relax the atoms, and they correct VASP's stress for its cutoff."}, "notes": ["VASP strained the relaxed crystal, in vdW-DF-cx."], "caution": "Some of these results are doubtful; see the notes after them.", "values": {"bulk_modulus_in_GPa": 60, "shear_modulus_in_GPa": 33, "Young's_modulus_in_GPa": 83}, "structure": {"cell": {"a": 5.916}, "sites": [["Pb", "4a", 0, 0, 0], ["S", "4b", 0.5, 0.5, 0.5]], "relaxed_in": "vdW-DF-cx", "starting_structure": "a measured one from the Crystallography Open Database"}, "notes_on_the_results": {"notes": ["Elastic constants in GPa (atoms relaxed under strains of about 1%): C₁₁ = 152, C₁₂ = 14.6, C₄₄ = 18.8.", "A polycrystal, by Hill's mean: bulk modulus 60.5 GPa, shear modulus 32.7 GPa, Young's modulus 83.1 GPa, Poisson's ratio 0.27. The crystal is so anisotropic that the mean is only a rough guide, since Reuss's and Voigt's bounds put the shear modulus between 26.5 and 38.8 GPa."]}, "run_times": {"this_calculation": ["The learned potential PET-OMat, finite-difference Hessian to precondition DFT's relaxation, 2 runs (2 atoms): 1 s each on 4 vCPUs (AMD EPYC).", "VASP, vdW-DF-cx relaxation in a fixed cell for the elastic constants, 2 runs (2 atoms, 1,024 k-points, 1 step): 27 to 47 s each on 16 vCPUs (AMD EPYC).", "Together these used 20 vCPU-minutes."]}}